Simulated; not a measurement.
{"material": "amorphous Sn₆₈In₂₁Al₁₁ oxide", "nominal_atomic_percent": {"Al": 3.87, "In": 7.39, "O": 64.79, "Sn": 23.94}, "how_its_cells_were_made": "The learned potential PET-MAD-S 1.6 cooled 6 melts of about 100 atoms (starting temperature 3400 to 3700 K) at 75 to 81 K/ps, with its pressure corrected to DFT's, to 45% of their starting temperature, and then to 300 K in a few ps. VASP, in r²SCAN+rVV10 without spin, then relaxed each glass's atoms and volume at 0 K. Springs kept the hot anions from pairing. So fast a quench leaves more disorder than a real glass has, and the composition may really crystallise or unmix.", "cells": 6, "density": {"method": "The volume that VASP's r²SCAN+rVV10 gave after the learned potential's quench.", "known_error": "It was 4% from the measured density (root mean square) in 45 oxide glasses and dense films.", "g_per_cm3": 6.42}, "thermal_conductivity": {"method": "Calculated by the harmonic theory of Allen and Feldman, in r²SCAN+rVV10 without spin, by our plane-wave PAW DFT code. That relaxed each cell's atoms again at its volume, to 0.003 eV/Å, and found its force constants by perturbation theory, at 500 eV and Γ. They were interpolated to 4×4×4 wavevectors, with the long-ranged forces of the Born charges. A mode's diffusivity sums its couplings to the others by the heat flux, and we gave that sum's delta function a Gaussian's standard deviation of 1.1 to 1.2 meV, which is four spacings of the lower half of the modes. The modes have Bose–Einstein statistics, and the structure is frozen at every temperature. Anharmonicity, the long free paths of sound waves, any electrons' heat and a film's interfaces are left out.", "known_error": "It usually reads low, and it failed its check on films. For about 55 bulk oxide glasses at room temperature, it gave a median 0.8 of the measured value, and 0.65 to 1.1 for eight in ten. About a quarter of those were measured as diffusivities, which we multiplied by our own heat capacities. For 19 oxide and nitride films the median was 0.8 too, but that range was 0.5 to 1.6, and it predicted the changes between one laboratory's films no better than assuming none. In–Zn and In–Ga–Zn oxides read 0.45 to 0.75, and no oxide of Hf or Zr could be checked. Other temperatures are nearly unchecked, and the cold values can be much lower still, as Si₃N₄'s was at 100 K.", "numerical_tests": "In tests on three to fourteen oxide cells each, other k-points, a higher cutoff or HSE06 moved the value at 300 K by under 2%. Twice the atoms moved Al₂O₃'s by 2%, and SiO₂'s by −1 ± 8%. VASP's force constants, with our own sum, agreed within 3% in two cells.", "at_300_k_w_per_m_k": 0.792, "its_standard_error_over_the_cells": 0.01, "by_cell_at_300_k_w_per_m_k": {"1": 0.77, "2": 0.775, "3": 0.839, "4": 0.838, "5": 0.769, "6": 0.759}, "thermal_diffusivity_at_300_k_mm2_per_s": 0.319, "by_temperature_w_per_m_k": {"100 K": 0.421, "150 K": 0.565, "200 K": 0.667, "250 K": 0.74, "300 K": 0.792, "400 K": 0.856, "500 K": 0.891, "600 K": 0.912}}, "minimum_thermal_conductivity": {"method": "Cahill and Pohl's formula, for comparison, with the speeds of sound from Voigt's averages of VASP's r²SCAN+rVV10 elastic constants. For those a learned potential proposed how the ions follow a strain.", "known_error": "For about 75 oxides and nitrides, the value at 300 K was a median 1.0 times the measured one, and 0.7 to 1.6 for eight in ten. Such cells' Young's moduli average about a fifth under the measured ones, so the speeds are probably a tenth low.", "longitudinal_and_transverse_speeds_km_per_s": [5.31, 2.79], "at_300_k_w_per_m_k": 0.99, "at_high_temperature_w_per_m_k": 1.1}, "thermodynamics": {"method": "Our harmonic sums over the same r²SCAN+rVV10 modes of our DFT code, at constant volume.", "known_error": "They weren't checked against measurements. They leave out anharmonicity, expansion, the glass transition and the configurational entropy.", "heat_capacity_j_per_g_k": {"100 K": 0.158, "150 K": 0.238, "200 K": 0.302, "250 K": 0.35, "300 K": 0.386, "400 K": 0.432, "500 K": 0.458, "600 K": 0.474}, "vibrational_entropy_at_300_k_j_per_k_and_mole_of_atoms": 19.5, "zero_point_energy_mev_per_atom": 69.4}, "vibrations": {"method": "Our sums over the same harmonic r²SCAN+rVV10 modes and Allen–Feldman diffusivities of our DFT code, with the cells pooled. A participation ratio is 1 where all atoms share a mode's energy equally.", "known_error": "They weren't checked against measurements. In four cells of various glasses, VASP's wavenumbers agreed within about 5 cm⁻¹ (root mean square). So small a cell describes the lowest band poorly, and overstates a localised mode's participation ratio.", "columns": ["per cent of the modes", "their mean diffusivity in mm²/s", "per cent of the conductivity at 300 K", "their mean participation ratio at Γ", "per cent of the infrared intensity at Γ, by the Born charges of every cell"], "by_wavenumber_per_cm": {"0 to 50": [1.4, 0.965, 5.5, 0.16, 0.2], "50 to 100": [7.1, 0.514, 15.2, 0.24, 1.2], "100 to 150": [9.8, 0.439, 17.4, 0.29, 2.0], "150 to 200": [9.2, 0.388, 14.1, 0.35, 3.7], "200 to 250": [8.9, 0.318, 10.7, 0.39, 6.4], "250 to 300": [7.8, 0.254, 7.2, 0.37, 7.6], "300 to 350": [6.6, 0.222, 5.1, 0.33, 8.5], "350 to 400": [6.0, 0.201, 3.9, 0.28, 8.7], "400 to 450": [6.0, 0.222, 4.0, 0.27, 9.5], "450 to 500": [6.4, 0.24, 4.2, 0.29, 11.4], "500 to 550": [6.1, 0.235, 3.7, 0.27, 11.4], "550 to 600": [5.7, 0.237, 3.1, 0.25, 8.9], "600 to 650": [5.4, 0.239, 2.7, 0.25, 7.8], "650 to 700": [5.0, 0.202, 1.9, 0.21, 5.2], "700 to 750": [4.4, 0.143, 1.1, 0.14, 3.5], "750 to 800": [2.6, 0.089, 0.3, 0.08, 2.2], "800 to 850": [0.9, 0.033, 0.0, 0.05, 1.0], "850 to 900": [0.6, 0.016, 0.0, 0.02, 0.8], "1000 to 1050": [0.1, 0.01, 0.0, 0.02, 0.2]}}, "dielectric_response": {"method": "Perturbation theory in r²SCAN+rVV10 by our DFT code, on a shifted 2×2×2 mesh, with the ions' part from the harmonic modes at Γ. One soft mode can dominate that part in a cell, so these are medians over every cell.", "known_error": "These weren't themselves checked against measurements. In 356 oxide cells both constants were a median 2% above those of a method in VASP, whose static constant erred by about 25% against measured oxides. That one was 1.6 to 1.8 times too high for five of nine films with much La or Zr, and only 0.4 to 0.6 of the four highest measured constants, those of Nb₂O₅, SrTa₂O₆, LaLuO₃ and a bismuth borate.", "electronic_dielectric_constant": 4.21, "static_dielectric_constant": 14.8, "mean_born_charges_e": {"Al": 2.95, "In": 3.36, "O": -2.07, "Sn": 4.08}}, "run_times": ["r²SCAN+rVV10 relaxation, perturbation theory with a field and Allen–Feldman sums in our DFT code, 6 runs (97 to 102 atoms): 564 to 754 s each on 16 vCPUs (AMD EPYC)."]}